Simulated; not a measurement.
{"formula": "Th3AlC3", "space_group": "P4/mmm", "property": "Bader charges", "method": {"name": "r²SCAN, with Bader's analysis of the density", "program": "our DFT code", "known_error": "In our tests on over 100 crystals, our DFT code's and VASP's mean charges of an element differed by 0.01 e in the median, and by about 0.3 e at most, in perchlorates, where our DFT code's match a calculation with all the electrons."}, "notes": ["Sites are numbered by element in the order of the structure's list, and are given only where an element's atoms differ by 0.05 e or more.", "A Bader charge is not an oxidation state: in a salt it's usually smaller, and in an alloy it also counts how the atoms share the space.", "Our own script averages the atoms' charges, and gives any maximum of the density on a bond between two like atoms of a non-metal or metalloid to those atoms.", "Electrons between the atoms, as in an electride, count as an atom's unless the density has a maximum there.", "The values leave out spin–orbit coupling."], "values": {"mean_charges_e": {"Th": 1.95, "Al": 0.86, "C": -2.23}, "charges_of_unlike_sites_e": {"Th1": 2.05, "Th2": 1.89, "C1": -2.04, "C2": -2.33}, "mean_basin_volumes_Å3": {"Th": 21.4, "Al": 15.7, "C": 17.8}}, "structure": {"cell": {"a": 3.816, "c": 9.148}, "sites": [["Th", "1a", 0, 0, 0], ["Th", "2h", 0.5, 0.5, 0.2857], ["Al", "1b", 0, 0, 0.5], ["C", "1c", 0.5, 0.5, 0], ["C", "2g", 0, 0, 0.2763]], "relaxed_in": "r²SCAN", "starting_structure": "a calculated one from the Alexandria database"}, "ground_state": {"method": "r²SCAN", "program": "our DFT code", "energy_above_hull_meV_per_atom": 6, "magnetic_order": "none"}, "run_times": {"this_property": ["Our DFT code, r²SCAN single point with Bader charges (7 atoms, 648 k-points): 18 s on 4 vCPUs (Intel Xeon)."]}}